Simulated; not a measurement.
{"material": "AlN with B on 4.17% of the cation sites, as a (0001) film at +3% biaxial strain", "series": ["AlN with 2 B on cation sites, in a cell of 48 formula units, as a film: the strain changes", "AlN with n B on cation sites, in a cell of 48 formula units, as a film at +3% strain: the number n changes"], "method": "Plane-wave PAW DFT in our DFT code, with static nuclei, in a neutral periodic cell of 48 formula units, Al46B2N48. Structures were searched with the learned potential PET-MAD, which also proposed the steps, and relaxed on r²SCAN+rVV10's forces at the k-point (¼, ¼, ¼). Values in r²SCAN, PBEsol and LDA are each relaxed again in that functional, on its own lattice, and HSE06's are single points on the r²SCAN+rVV10 structures. Energies, gaps and charges are taken on four k-points that include Γ, after a search for lower electronic states, which also tries spin in the main method, and in the others if the gap is narrow. A gap is between the last filled and the first empty level there, a defect's included. The smooth cutoff is centred at 570 eV, or 510 eV in HSE06. The film is a bulk cell with no surfaces, whose plane is held at this strain from the same composition's stress-free wurtzite phase (positive is tensile). Its height is free. The cations are in one fixed quasi-random arrangement. Coordinations are Hoppe's effective ones, with their weighted bond lengths. The layered structure is the wurtzite's own cell, relaxed with each column's mean buckling held at zero, so it needn't be a minimum. Two cells' levels are lined up by the mean electrostatic potential at their N atoms. There is no vibrational, surface or interface energy.", "known_errors": ["The checks against measurements give mean differences, for r²SCAN+rVV10 unless another method is named. Our marks were set beforehand. A value's is in brackets, and changes between compositions or stresses have to be within 50% of their size, with 80% going the right way.", "The lattice constant a, against AlScN and GaScN films: 0.8% off on 13 values (mark 1%); the changes are 31% off; 9 of 9 go the right way. This met our marks.", "The ratio c/a, against AlScN, AlBN, GaScN and ZnMgO films: 0.9% off on 20 values (mark 1.5%); the changes are 33% off; 12 of 12 go the right way. This met our marks.", "The HSE06 gap, against AlScN, AlBN, AlYN and ZnMgO films: 12% off on 13 values (mark 10%); the changes are 39% off; 7 of 8 go the right way. This missed our marks.", "The dopant's share past which rock salt is lower than wurtzite, against where it first appears in films: 33% off on 4 values (mark 25%). This missed our marks. It's 49% against 35 to 40% in AlScN, 37% against 58% in ZnMgO, and 19% against 30% in AlCrN.", "Other dopants weren't checked, nor the effects of vacancies or strain.", "VASP's r²SCAN+rVV10 differs by 1% on 7 energies (of 339 meV per formula unit on average).", "In undoped crystals, on 33 energies (of 350 meV per formula unit on average), the differences from the RPA are 3% for r²SCAN+rVV10, 5% for r²SCAN, 9% for PBEsol, 6% for LDA and 4% for HSE06.", "A doped cell's stress-free phases are searched twice, the second time harder. So a lower form may remain.", "Another quasi-random arrangement of the dopants changed 36 energies between phases by 5% on average, and 27 meV per formula unit at most."], "energy_over_the_wurtzite_phase_meV_per_formula_unit": {"layered hexagonal (held flat)": {"r²SCAN+rVV10": 232.9, "r²SCAN": 239.6, "PBEsol": 206.1, "LDA": 207.3, "HSE06": 231.9, "methods_agree_on_the_sign": "yes"}}, "lowest_of_these": {"r²SCAN+rVV10": "wurtzite", "r²SCAN": "wurtzite", "PBEsol": "wurtzite", "LDA": "wurtzite", "HSE06": "wurtzite"}, "changes": {"from": "AlN with B on 4.17% of the cation sites, as a (0001) film at 0% biaxial strain", "the layered hexagonal (held flat) phase's energy over the wurtzite phase's, in meV per formula unit": {"r²SCAN+rVV10": -193.4, "r²SCAN": -189.2, "PBEsol": -187.7, "LDA": -196.6, "HSE06": -190.2, "methods_agree_on_the_sign": "yes"}, "the wurtzite phase's gap, in eV": {"r²SCAN+rVV10": -0.61, "r²SCAN": -0.61, "PBEsol": -0.58, "LDA": -0.6, "HSE06": -0.61, "methods_agree_on_the_sign": "yes"}, "the wurtzite phase's last filled and first empty levels, in eV": {"HSE06": [0.33, -0.28]}}, "phases": {"wurtzite": {"search": "PET-MAD relaxed 17 starts, of which 17 kept this phase, and r²SCAN+rVV10 refined 1.", "r²SCAN+rVV10": {"a_A": 3.175, "c_A": 4.849, "c_over_a": 1.527, "mean_u": 0.3896, "least_and_most_buckling_of_a_column_A": [0.51, 0.69], "volume_per_cation_site_A3": 21.17, "by_element": {"Al": {"coordination": 4.0, "bond_A": 1.914, "bader_charge_e": 2.5}, "B": {"coordination": 3.9, "bond_A": 1.685, "bader_charge_e": 2.15}, "N": {"coordination": 3.9, "bond_A": 1.897, "bader_charge_e": -2.48}}, "mean_stress_in_the_plane_GPa": 13.0}, "r²SCAN": {"a_A": 3.179, "c_A": 4.858}, "PBEsol": {"a_A": 3.184, "c_A": 4.851}, "LDA": {"a_A": 3.159, "c_A": 4.812}, "gap_eV": {"r²SCAN+rVV10": 4.31, "r²SCAN": 4.32, "PBEsol": 3.56, "LDA": 3.84, "HSE06": 5.05}}, "layered hexagonal (held flat)": {"r²SCAN+rVV10": {"a_A": 3.175, "c_A": 4.308, "c_over_a": 1.357, "mean_u": 0.5, "least_and_most_buckling_of_a_column_A": [0.0, 0.0], "volume_per_cation_site_A3": 18.8, "by_element": {"Al": {"coordination": 4.1, "bond_A": 1.89, "bader_charge_e": 2.53}, "B": {"coordination": 3.0, "bond_A": 1.547, "bader_charge_e": 2.27}, "N": {"coordination": 3.8, "bond_A": 1.853, "bader_charge_e": -2.52}}, "mean_stress_in_the_plane_GPa": -11.4}, "r²SCAN": {"a_A": 3.179, "c_A": 4.32}, "PBEsol": {"a_A": 3.184, "c_A": 4.313}, "LDA": {"a_A": 3.159, "c_A": 4.267}, "gap_eV": {"r²SCAN+rVV10": 3.85, "r²SCAN": 3.86, "PBEsol": 3.16, "LDA": 3.36, "HSE06": 4.56}, "last_filled_and_first_empty_levels'_shifts_from_the_wurtzite_phase_eV": {"HSE06": [1.07, 0.58]}}}, "r²SCAN+rVV10_structure_of_the_wurtzite_phase": {"cell_A": [[9.525, 0.0, 0.0], [0.0, 10.998, 0.0], [0.0, 0.0, 9.699]], "fractional_positions": {"Al": "0.0006 0.9983 0.9999; 0.1681 0.2480 0.9999; 0.9986 0.1661 0.2492; 0.1675 0.4147 0.2502; 0.0031 0.0012 0.4995; 0.1676 0.2441 0.5000; 0.9992 0.1665 0.7508; 0.1667 0.4158 0.7499; 0.0003 0.5003 0.0001; 0.1673 0.7519 0.9997; 0.9971 0.6661 0.2500; 0.1717 0.9185 0.2546; 0.0018 0.5003 0.5001; 0.1712 0.7529 0.4998; 0.9992 0.6676 0.7496; 0.1679 0.9174 0.7433; 0.3343 0.9988 0.9981; 0.4993 0.2498 0.9998; 0.3349 0.1606 0.2541; 0.5001 0.4205 0.2503; 0.4991 0.2454 0.5000; 0.3338 0.1650 0.7441; 0.5015 0.4173 0.7496; 0.3336 0.5000 0.9996; 0.5045 0.7492 0.0040; 0.3373 0.6652 0.2496; 0.4995 0.9162 0.2546; 0.3332 0.4988 0.5008; 0.4967 0.7526 0.4938; 0.3348 0.6670 0.7502; 0.4992 0.9157 0.7430; 0.6653 0.9992 0.9993; 0.8325 0.2514 0.0002; 0.6664 0.1677 0.2499; 0.8323 0.4225 0.2504; 0.6627 0.0018 0.5003; 0.8333 0.2513 0.4999; 0.6668 0.1668 0.7504; 0.8319 0.4186 0.7495; 0.6661 0.5055 0.0049; 0.8284 0.7475 0.0045; 0.8287 0.9133 0.2502; 0.6651 0.5018 0.4934; 0.8322 0.7498 0.4938; 0.6662 0.6670 0.7479; 0.8328 0.9152 0.7492", "B": "0.3339 0.0002 0.5084; 0.6657 0.6682 0.2594", "N": "0.9996 0.9964 0.1970; 0.1689 0.2467 0.1967; 0.9987 0.1667 0.4445; 0.1681 0.4130 0.4459; 0.9990 0.0000 0.6947; 0.1662 0.2489 0.6950; 0.9993 0.1662 0.9469; 0.1668 0.4156 0.9457; 0.0016 0.4999 0.1956; 0.1674 0.7517 0.1966; 0.0026 0.6688 0.4448; 0.1848 0.9259 0.4522; 0.0004 0.5004 0.6959; 0.1674 0.7496 0.6951; 0.9988 0.6681 0.9471; 0.1681 0.9177 0.9400; 0.3358 0.9972 0.1907; 0.4991 0.2513 0.1966; 0.3338 0.1472 0.4519; 0.4981 0.4138 0.4450; 0.3340 0.9996 0.6747; 0.5006 0.2502 0.6950; 0.3342 0.1646 0.9408; 0.5020 0.4175 0.9468; 0.3326 0.4997 0.1947; 0.5177 0.7431 0.2032; 0.3330 0.6650 0.4441; 0.4823 0.9260 0.4513; 0.3335 0.4998 0.6965; 0.5009 0.7489 0.6893; 0.3353 0.6678 0.9473; 0.4992 0.9151 0.9408; 0.6647 0.0001 0.1961; 0.8318 0.2535 0.1956; 0.6674 0.1673 0.4451; 0.8339 0.4185 0.4451; 0.6669 0.0003 0.6951; 0.8332 0.2512 0.6960; 0.6665 0.1664 0.9460; 0.8312 0.4190 0.9467; 0.6657 0.5192 0.2030; 0.8150 0.7407 0.2023; 0.6644 0.6692 0.4251; 0.8325 0.9175 0.4450; 0.6662 0.5019 0.6899; 0.8320 0.7491 0.6903; 0.6660 0.6672 0.9408; 0.8328 0.9145 0.9467"}}, "run_times": ["one phase's search with PET-MAD, and its r²SCAN+rVV10 relaxations in our DFT code (96 atoms): 122 s on 4 vCPUs (AMD EPYC).", "one phase's search with PET-MAD, and its r²SCAN+rVV10 relaxations in our DFT code (96 atoms): 98 s on 8 vCPUs (AMD EPYC).", "one phase's r²SCAN+rVV10 relaxations in our DFT code as a clamped film, with starts and steps from PET-MAD (96 atoms): 132 s on 4 vCPUs (AMD EPYC).", "one route's r²SCAN+rVV10 relaxations and elastic bands in our DFT code, with starts and steps from PET-MAD (96 atoms): 558 s on 8 vCPUs (AMD EPYC).", "r²SCAN+rVV10 single points in our DFT code, with a search for lower electronic states and Bader charges (96 atoms): 149 s on 16 vCPUs (AMD EPYC).", "the phases, bands and saddle relaxed again in r²SCAN, in our DFT code, with steps from PET-MAD (96 atoms): 470 s on 8 vCPUs (AMD EPYC).", "r²SCAN single points in our DFT code, with a search for lower electronic states (96 atoms): 33 s on 16 vCPUs (AMD EPYC).", "the phases, bands and saddle relaxed again in PBEsol, in our DFT code, with steps from PET-MAD (96 atoms): 365 s on 8 vCPUs (AMD EPYC).", "PBEsol single points in our DFT code, with a search for lower electronic states (96 atoms): 16 s on 16 vCPUs (AMD EPYC).", "the phases, bands and saddle relaxed again in LDA, in our DFT code, with steps from PET-MAD (96 atoms): 258 s on 8 vCPUs (AMD EPYC).", "LDA single points in our DFT code, with a search for lower electronic states (96 atoms): 25 s on 16 vCPUs (AMD EPYC).", "HSE06 single points in our DFT code, with a search for lower electronic states (96 atoms): 20 s on one H200."]}